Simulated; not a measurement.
{"formula": "Rb2CoPt2Se4", "space_group": "C2/m", "property": "relaxed structure and formation energy", "method": {"name": "r²SCAN+rVV10", "program": "our DFT code"}, "notes": ["A learned potential took the relaxation's first steps, and DFT finished it. No distortion of lower symmetry was looked for, except any that an order of spins or orbitals brings, so the crystal may be unstable against one.", "The values with spin–orbit coupling rest on a further run, with no atom moved and the spins started along c. All the others leave it out. In our tests on six compounds, our DFT code and VASP differed by 0.01 eV per atom on average in the coupling's effect on the formation energy.", "The hull is built from a list of measured and predicted phases of these elements, in the same method. Most of those were relaxed by a learned potential and then loosely by DFT, which in a few left the potential's cell as it was.", "In our tests the cohesive energies of 22 transition metals missed by 0.4 eV per atom on average, and a compound carries its elements' errors in proportion.", "A label such as Pt1 counts that element's sites, in the structure's order.", "Our list of phases has no other structure of this formula, so none was compared.", "Its gap is called direct or indirect in the zone of the magnetic cell, which is twice as large as the crystal's primitive cell and folds its bands.", "r²SCAN's large moments can open a gap in a chalcogenide or pnictide of Fe, Co or Ni that is really a metal, as FeSe is, though a real gap may also be over twice as wide.", "r²SCAN+rVV10 can choose the wrong magnetic order, or give one to a crystal that really has none."], "structure": {"cell": {"a": 6.663, "b": 13.599, "c": 5.996, "beta": 119.73}, "sites": [["Rb", "4g", 0, 0.3506, 0], ["Co", "2a", 0, 0, 0], ["Pt", "2c", 0, 0, 0.5], ["Pt", "2d", 0, 0.5, 0.5], ["Se", "8j", 0.1752, 0.1173, 0.3318]], "relaxed_in": "r²SCAN+rVV10", "before_relaxation": {"source": "a calculated one, made by putting other elements into a structure from the Materials Project or the Crystallography Open Database and relaxing it with the learned potential PET-OMat", "space_group": "Fmmm", "cell": {"a": 6.85, "b": 10.358, "c": 14.29}, "sites": [["Rb", "8i", 0, 0, 0.3495], ["Co", "4a", 0, 0, 0], ["Pt", "8e", 0.25, 0.25, 0], ["Se", "16m", 0, 0.1686, 0.1119]]}}, "values": {"formation_energy_eV_per_atom": -0.72, "energy_above_hull_meV_per_atom": 48, "cohesive_energy_eV_per_atom": 4.02, "band_gap_eV": 0.86, "gap_is_direct": false, "least_direct_gap_eV": 0.92, "density_g_per_cm3": 6.59, "volume_Å3_per_atom": 26.21, "magnetic_order": "antiferromagnetic", "kind_of_order_is_decided_in_this_method": true, "net_moment_μB_per_formula_unit": 0.0, "formation_energy_with_spin_orbit_eV_per_atom": -0.703, "band_gap_with_spin_orbit_eV": 0.86, "dimensions_of_bonding": 3, "is_polar": false, "nearest_neighbours_Å": {"Co–Se": 2.36, "Pt–Se": 2.47, "Rb–Se": 3.51}, "neighbours": {"Rb": "8 Se (2 at 3.51, 4 at 3.62 and 2 at 3.94 Å), 4 Pt (2 at 3.62 and 2 at 3.78 Å) and 2 Co at 3.90 Å", "Co": "4 Se at 2.36 Å and 2 Pt at 3.00 Å [CoSe₄ square, angles 85 to 95°]", "Pt1": "4 Se at 2.47 Å and 2 Co at 3.00 Å [PtSe₄ square, angles 81 to 99°]", "Pt2": "4 Se at 2.47 Å [PtSe₄ square, angles 81 to 99°]", "Se": "1 Co at 2.36 Å, 2 Pt at 2.47 Å and 4 Rb (1 at 3.51, 2 at 3.62 and 1 at 3.94 Å)"}, "shortest_distances_of_other_pairs_Å": {"Pt–Pt": 3.33}, "lowest_mixture_of_other_formulas": [{"formula": "RbPt2Se3", "space_group": "R-3m", "share_of_atoms": 0.508, "formation_energy_eV_per_atom": -0.727, "structure_is_from": "the Materials Project"}, {"formula": "Rb2Co3Se4", "space_group": "Ibam", "share_of_atoms": 0.238, "formation_energy_eV_per_atom": -0.716, "structure_is_by_analogy": true}, {"formula": "Rb2PtSe2", "space_group": "Immm", "share_of_atoms": 0.212, "formation_energy_eV_per_atom": -1.057, "structure_is_from": "the Materials Project"}, {"formula": "Co3Pt", "space_group": "P6_3/mmc", "share_of_atoms": 0.042, "formation_energy_eV_per_atom": -0.116, "structure_is_from": "the Materials Project"}], "energy_above_that_mixture_meV_per_atom": 48}, "notes_on_the_results": {"notes": ["The crystal's relaxation began in space group Fmmm with 9 atoms in the primitive cell, and didn't keep that symmetry.", "Through its 4 Se, Co shares edges with 4 Pt. Through its 4 Se, each Pt shares edges with 2 Co and 2 Pt. That count leaves out Rb.", "The formation energy is relative to bcc Rb, ferromagnetic fcc Co (lower in r²SCAN+rVV10 than its usual form), fcc Pt and trigonal Se."], "on_the_method": {"known_error": "On compounds with a large volume per atom in our tests, it missed measured formation enthalpies by 0.06 eV per atom and volumes by 1.7% on average. Its competing phases and elements may have used any of our builds. Put on one zero, their energies agreed within 0.13 meV per atom in nine of ten, but about one magnetic run in fifty ended in another state."}}, "run_times": {"relaxation_and_ground_state": ["Our DFT code, r²SCAN+rVV10 single point, 4 runs (9 atoms): from 15 s (96 k-points, light settings) to 28 s (128 k-points, spin-polarised, light settings) on 4 vCPUs (Intel Xeon), summing to 88 s.", "Our DFT code, r²SCAN+rVV10 single point, 15 runs (spin-polarised): from 11 s (18 atoms, 48 k-points, light settings) to 1.7 min (18 atoms, 108 k-points) on 16 vCPUs, summing to 7.5 min.", "Our DFT code, r²SCAN+rVV10 relaxation, 4 runs (spin-polarised): from 16 s (9 atoms, 84 k-points, 6 steps) to 44 s (18 atoms, 108 k-points, 7 steps) on 16 vCPUs, summing to 2.4 min.", "Our DFT code, r²SCAN+rVV10 single point with band energies, 5 runs (18 atoms, spin-polarised): from 44 s (30 k-points, bands at 14 k-points) to 3.6 min (108 k-points, bands at 51 k-points) on 16 vCPUs (Intel Xeon), summing to 11 min.", "Our DFT code, r²SCAN+rVV10+SOC single point with band energies (18 atoms, 30 k-points, bands at 14 k-points): 2.2 min on 16 vCPUs (Intel Xeon).", "Together these used 6.3 vCPU-hours."]}}